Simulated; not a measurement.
{"formula": "SiP", "space_group": "Cmc2_1", "property": "relaxed structure and ground state", "method": {"name": "PBE+D3", "program": "dft", "in_general": "The crystal is relaxed with density functional theory in a plane-wave PAW code, using PBE+D3, with spin. That is PBE, a GGA functional, with the D3(BJ) correction for dispersion forces. DFT starts from a learned potential's guess (PET-MAD or PET-OMat) where that lies near the starting structure, and from the starting structure too where the guess goes far. A few collinear magnetic orders are tried wherever a moment survives, and the relaxation keeps the starting symmetry unless such an order lowers it. All this is at 0 K, for perfectly ordered crystals, without zero-point energy, spin–orbit coupling or a Hubbard U."}, "structure": {"cell": {"a": 3.5, "b": 20.403, "c": 13.205}, "sites": [["Si", "4a", 0, 0.0597, 0], ["Si", "4a", 0, 0.171, 0.043], ["Si", "4a", 0, 0.2018, 0.6179], ["Si", "4a", 0, 0.2044, 0.4414], ["Si", "4a", 0, 0.4323, 0.9254], ["Si", "4a", 0, 0.435, 0.1021], ["P", "4a", 0, 0.0003, 0.6472], ["P", "4a", 0, 0.1137, 0.343], ["P", "4a", 0, 0.2311, 0.8963], ["P", "4a", 0, 0.3109, 0.6495], ["P", "4a", 0, 0.3443, 0.2003], ["P", "4a", 0, 0.4587, 0.3936]], "relaxed_in": "PBE+D3", "starting_structure": "a measured one from the Crystallography Open Database", "before_relaxation": {"space_group": "Cmc2_1", "cell": {"a": 3.526, "b": 20.563, "c": 13.666}, "sites": [["Si", "4a", 0, 0.06, 0], ["Si", "4a", 0, 0.1707, 0.0422], ["Si", "4a", 0, 0.2019, 0.6147], ["Si", "4a", 0, 0.2048, 0.443], ["Si", "4a", 0, 0.4326, 0.9279], ["Si", "4a", 0, 0.4358, 0.0994], ["P", "4a", 0, 0.0003, 0.6423], ["P", "4a", 0, 0.1138, 0.3497], ["P", "4a", 0, 0.231, 0.9001], ["P", "4a", 0, 0.3104, 0.6447], ["P", "4a", 0, 0.3445, 0.1928], ["P", "4a", 0, 0.4588, 0.3975]]}}, "values": {"volume_Å3_per_atom": 19.65, "density_g_per_cm3": 2.5, "formation_energy_eV_per_atom": -0.148, "band_gap_eV": 1.0, "least_direct_gap_eV": 1.17, "magnetic_order": "none"}, "measured": ["Measured at an unlisted temperature: a = 3.526 Å, b = 20.563 Å and c = 13.666 Å (Li et al., CrystEngComm, 2017; COD 7229436). The relaxed volume is 4.8% smaller. In the measured cell, the relaxed fractional coordinates put every atom within 0.10 Å of its measured place."], "notes_on_the_results": {"notes": ["Relaxed SiP: space group Cmc2_1, 24 atoms in the primitive cell, 19.65 Å³ per atom, 2.50 g/cm³", "Neighbours: Si1, Si2, Si3, Si4, Si5 and Si6 have 3 P at 2.26 to 2.30 Å and 1 Si at 2.33 to 2.34 Å [SiP₃, with angles of 101, 109 and 116°]. P1, P2, P3, P4, P5 and P6 have 3 Si at 2.26 to 2.30 Å.", "The strongest bonds, judged by their lengths, form layers, and the shortest contact between those is P–P at 3.46 Å.", "Formation energy: −0.148 eV per atom, from Si (space group Fd-3m) and black P (space group Cmce; measured enthalpies usually start from red P or else from white P, which lies higher).", "Magnetism: no moments survive from a start with parallel spins.", "Band gap (PBE+D3): 1.00 eV, indirect, from a point near k = (0.04, 0, 0) to a point near k = (0.36, 0.92, 0). The least direct gap is 1.17 eV, at a point near k = (0, 0.24, 0). Here k is in the reciprocal axes of the conventional cell."]}, "run_times": {"this_calculation": ["PBE+D3 single point (24 atoms, 20 k-points, spin-polarised): 38 s on 4 vCPUs (Intel Xeon).", "PBE+D3 relaxation (24 atoms, 20 k-points, 8 steps): 72 s on 4 vCPUs (AMD EPYC).", "PBE+D3 relaxation, 2 runs (24 atoms): 14 s (135 k-points, 2 steps) and 16 s (40 k-points, 4 steps) on 16 vCPUs (AMD EPYC).", "PBE+D3 single point with band energies, 2 runs (24 atoms, 40 k-points): 9 s (bands at 35 k-points) and 13 s (bands at 49 k-points) on 16 vCPUs (AMD EPYC).", "PBE+D3 single point with band energies, 2 runs (24 atoms, 40 k-points): 12 s (bands at 11 k-points) and 16 s (bands at 17 k-points) on 4 vCPUs (AMD EPYC).", "s-dftd3, D3 dispersion energies at several volumes (24 atoms): 1 s on 4 vCPUs (Intel Xeon).", "Together these used 23 vCPU-minutes."]}}